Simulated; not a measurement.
{"what": "The least recoil energy that knocks CoH off a surface, as in sputtering and in the ion step of plasma atomic layer etching", "surface": "Co(0001), with a full layer of H in fcc hollows", "kick": "It's given to the group CoH, led by its Co, with ligands that it shared with its neighbours, along the outward normal.", "series": "Other records change the material, its ending, the modifier, its coverage, the kicked atoms or the angle.", "method": "Born–Oppenheimer molecular dynamics in plane-wave PAW DFT, with r²SCAN in VASP, a cutoff of 400 eV and no dipole correction. It has a shifted 2×2 mesh, Gaussian smearing of 0.2 eV, whose free energy it follows, and the PAW files Co and H.", "search": "The kicked atoms are given one common velocity, and the rest start still, at 0 K. Velocity Verlet moves them on VASP's forces, with no thermostat and a time step that keeps each move under about 0.1 Å. As bonds stretch, the electrons are solved again from spin-polarised starts, and a lower state is taken. A trial near the threshold then goes back to about where that state became the lower. The energy that it still gains is added to the outward motion of the kicked atoms and their ligands. A trial ends once the leading atom has turned back, or has come clear, with whatever it carries, by 2.5 Å more than the covalent radii's sum and at least 4 Å, or by 0.8 Å less once it's over the whole slab and pulled by under 0.2 eV/Å. One that does neither in 1.6 ps or 700 steps, or that nears the slab's next image, counts as not leaving. One that is clear counts as leaving if it has energy to spare. That is its kinetic energy along the normal, less the binding that remains and the numerical drift of the total energy, of which a hot molecule, or one with atoms that weren't kicked, is charged only its rise's share. The binding comes from the slab and the fragment calculated apart, each neutral and as it stands. Kicks are tried until one that takes it off and one that doesn't lie within 6%. That assumes that a stronger kick never does less, which can fail where the atom runs into others or can take them with it. Where that seemed likely, a weaker kick was tried too.", "limits": "This is one site and one direction, and counts only the first flight. What leaves is taken to be neutral, and the electrons stay in their lowest state that was found. Their total spin is free to change, which a real flight may be too quick for, and would then cost more. There are no vibrations, which would spread the threshold, and no spin–orbit coupling, which would lower it for a heavy open-shell atom. It isn't the ion energy at which sputtering begins, since an ion passes on only part of its energy, and that has to be turned outwards.", "check_against_measurements": "Three thresholds in r²SCAN were checked against electron-beam damage. A threshold's largest part is the energy to free an atom, which was checked by 24 elements' cohesive energies, without zero-point or spin–orbit terms. In r²SCAN those are a mean of 0.36 eV (6%) off, and the differences between elements 0.51 eV (25%), of which 94% have the right sign. The three thresholds meet the marks that were set beforehand, but those differences miss theirs, of 20%, so a comparison between elemental solids is rough. Co's own cohesive energy is 4.65 eV, 6.0% over the measured one (Kittel, 2005). Its bonds to other elements weren't checked.", "slab": "Co₆₄H₁₆, over 84 Å². The slab was cut from the bulk crystal, with 4 atomic layers. The lowest 2 are held at the bulk's places. Its lattice is r²SCAN+rVV10's, from our DFT code. Its free atoms were relaxed in r²SCAN in VASP, to a largest force of 0.03 eV/Å.", "threshold_in_r²SCAN": {"eV": 7.03, "between_eV": [6.799, 7.173], "found": "where the spare energy vanishes, by interpolation", "the_Co_leaves_just_above_it_as": "Co"}, "the_kicked_atoms": {"about": "In r²SCAN, before the kick. Bonds are judged by distance, up to 1.25 times the covalent radii's sum, but none is counted between a compound's cations, and only one for an H on a non-metal. Bader's charges scatter by about 0.1 e between like atoms.", "kicked_mass_Da": 59.9, "depth_of_the_Co_under_the_highest_atom_Å": 0.92, "bonds_to_the_rest_Å": {"Co–Co": [2.44, 2.44, 2.44, 2.46, 2.46, 2.46, 2.46, 2.46, 2.46], "Co–H": [1.69, 1.7], "H–Co": [1.69, 1.7]}, "bonds_within_the_group_Å": {"Co–H": [1.69]}, "in_the_way": "Going straight, a kicked Co would pass 1.42 Å from H 69. They're 1.69 Å apart at rest, and their covalent radii sum to 1.57.", "Bader_charges_e": {"the_kicked_Co": 0.24, "the_whole_group": -0.03, "mean_of_the_atoms_that_hold_it": {"Co": 0.17, "H": -0.27}}, "the_slab's_moment_μB": 114.82}, "frozen_removal_energy": {"about": "The energy to take the kicked atoms far away with every atom frozen, theirs and the slab's, as single points on the r²SCAN structure. The slab and the free atoms are each neutral, and each the lowest that a few starting spins led to. The other methods start from r²SCAN's electronic states, and only rVV10 has long-range dispersion. Nothing relaxes, so it's more than a desorption energy.", "eV": {"r²SCAN": 6.37, "r²SCAN+rVV10": 6.71, "PBEsol": 8.01, "RPBE": 5.82}, "the_methods": "agree that it costs energy", "spread_eV": 2.19, "spread_%_of_r²SCAN's": 34.3, "moments_in_r²SCAN_μB": {"free CoH": 2, "the slab that is left": 113.62}, "note": "The slab that is left has 97.7 μB in PBEsol and 99.1 μB in RPBE."}, "trials_in_r²SCAN": [{"kick_eV": 6.799, "outcome": "Co comes clear, but would fall back", "kicked_atoms_that_the_Co_left_behind": ["H"], "after_fs": 230, "steps_calculated": 111, "highest_rise_of_the_group's_centre_Å": 4.01, "kinetic_energy_along_the_normal_eV": 0.03, "binding_that_remains_eV": 0.25, "spare_eV": -0.15, "gained_by_changes_of_spin_state_eV": 0.04, "drift_of_the_total_energy_%_of_the_kick": -1.0}, {"kick_eV": 7.173, "outcome": "Co leaves", "kicked_atoms_that_the_Co_left_behind": ["H"], "after_fs": 174, "steps_calculated": 81, "highest_rise_of_the_group's_centre_Å": 4.22, "kinetic_energy_along_the_normal_eV": 0.38, "binding_that_remains_eV": 0.26, "spare_eV": 0.09, "gained_by_changes_of_spin_state_eV": 0.25, "drift_of_the_total_energy_%_of_the_kick": 0.4}, {"kick_eV": 7.567, "outcome": "Co leaves", "kicked_atoms_that_the_Co_left_behind": ["H"], "after_fs": 158, "steps_calculated": 74, "highest_rise_of_the_group's_centre_Å": 4.33, "kinetic_energy_along_the_normal_eV": 0.71, "binding_that_remains_eV": 0.24, "spare_eV": 0.44, "gained_by_changes_of_spin_state_eV": 0.26, "drift_of_the_total_energy_%_of_the_kick": 0.4}, {"kick_eV": 9.224, "outcome": "Co leaves", "kicked_atoms_that_the_Co_left_behind": ["H"], "after_fs": 117, "steps_calculated": 60, "highest_rise_of_the_group's_centre_Å": 4.41, "kinetic_energy_along_the_normal_eV": 2.33, "binding_that_remains_eV": 0.23, "spare_eV": 2.17, "gained_by_changes_of_spin_state_eV": 0.04, "drift_of_the_total_energy_%_of_the_kick": -0.7}], "tests_of_the_method": {"The frozen removal energy in r²SCAN on a shifted 3×3 mesh": {"eV": 6.36, "difference_eV": -0.02, "difference_%": -0.3}}, "structure": {"about": "In Å, with atoms counted from 0.", "cell": [[9.853, 0.0, 0.0], [-4.927, 8.533, 0.0], [0.0, 0.0, 21.0]], "symbols": ["Co", "Co", "Co", "Co", "Co", "Co", "Co", "Co", "Co", "Co", "Co", "Co", "Co", "Co", "Co", "Co", "Co", "Co", "Co", "Co", "Co", "Co", "Co", "Co", "Co", "Co", "Co", "Co", "Co", "Co", "Co", "Co", "Co", "Co", "Co", "Co", "Co", "Co", "Co", "Co", "Co", "Co", "Co", "Co", "Co", "Co", "Co", "Co", "Co", "Co", "Co", "Co", "Co", "Co", "Co", "Co", "Co", "Co", "Co", "Co", "Co", "Co", "Co", "Co", "H", "H", "H", "H", "H", "H", "H", "H", "H", "H", "H", "H", "H", "H", "H", "H"], "positions": [[0.0, 1.422, 2.0], [-1.232, 3.556, 2.0], [-2.463, 5.689, 2.0], [-3.695, 7.822, 2.0], [2.463, 1.422, 2.0], [1.232, 3.556, 2.0], [0.0, 5.689, 2.0], [-1.232, 7.822, 2.0], [4.927, 1.422, 2.0], [3.695, 3.556, 2.0], [2.463, 5.689, 2.0], [1.232, 7.822, 2.0], [7.39, 1.422, 2.0], [6.158, 3.556, 2.0], [4.927, 5.689, 2.0], [3.695, 7.822, 2.0], [1.232, 0.711, 4.001], [0.0, 2.844, 4.001], [-1.232, 4.978, 4.001], [-2.463, 7.111, 4.001], [3.695, 0.711, 4.001], [2.463, 2.844, 4.001], [1.232, 4.978, 4.001], [0.0, 7.111, 4.001], [6.158, 0.711, 4.001], [4.927, 2.844, 4.001], [3.695, 4.978, 4.001], [2.463, 7.111, 4.001], [8.622, 0.711, 4.001], [7.39, 2.844, 4.001], [6.158, 4.978, 4.001], [4.927, 7.111, 4.001], [-0.006, 1.427, 6.055], [-1.237, 3.561, 6.056], [-2.469, 5.694, 6.055], [-3.701, 7.827, 6.055], [2.457, 1.428, 6.055], [1.226, 3.561, 6.055], [-0.006, 5.694, 6.056], [-1.238, 7.828, 6.055], [4.92, 1.428, 6.056], [3.689, 3.561, 6.056], [2.457, 5.694, 6.055], [1.225, 7.828, 6.055], [7.384, 1.428, 6.056], [6.153, 3.561, 6.056], [4.921, 5.694, 6.055], [3.689, 7.827, 6.055], [1.229, 0.714, 8.042], [-0.003, 2.847, 8.043], [-1.235, 4.98, 8.042], [-2.467, 7.114, 8.043], [3.691, 0.714, 8.042], [2.46, 2.848, 8.043], [1.228, 4.981, 8.043], [-0.003, 7.114, 8.042], [6.155, 0.714, 8.042], [4.923, 2.847, 8.043], [3.691, 4.981, 8.042], [2.46, 7.114, 8.042], [8.618, 0.714, 8.043], [7.387, 2.847, 8.042], [6.155, 4.981, 8.043], [4.923, 7.114, 8.042], [-1.232, 2.135, 8.961], [-2.464, 4.268, 8.96], [-3.696, 6.401, 8.961], [0.0, 0.001, 8.959], [1.231, 2.135, 8.959], [-0.001, 4.268, 8.96], [-1.232, 6.401, 8.959], [2.463, 0.001, 8.96], [3.694, 2.134, 8.96], [2.463, 4.268, 8.96], [1.231, 6.401, 8.96], [4.926, 0.002, 8.96], [6.158, 2.135, 8.961], [4.926, 4.269, 8.959], [3.694, 6.402, 8.959], [7.389, 0.002, 8.96]], "held_atoms": [0, 1, 2, 3, 4, 5, 6, 7, 8, 9, 10, 11, 12, 13, 14, 15, 16, 17, 18, 19, 20, 21, 22, 23, 24, 25, 26, 27, 28, 29, 30, 31], "kicked_atoms": [49, 64], "direction_of_the_kick": [0, 0, 1], "moves_of_over_0.2_Å_by_the_end_of_the_trial_at_7.173_eV": {"Co 49": [-0.13, -0.01, 4.29], "H 65": [0.08, -0.03, 0.29], "H 67": [0.0, 0.11, 0.3], "H 73": [-0.04, -0.02, 0.25]}}, "run_times": ["r²SCAN relaxation in VASP (80 atoms): 1,468 s on 32 vCPUs (AMD EPYC).", "single point in VASP (r²SCAN), 8 runs (78 to 80 atoms): 548 to 2,375 s each on 32 vCPUs (AMD EPYC, Intel Xeon).", "single points of a free atom or molecule in VASP, in several spin states (r²SCAN), 2 runs (1 to 2 atoms): 590 to 678 s each on 16 vCPUs (AMD EPYC, Intel Xeon).", "a leg of a r²SCAN trajectory in VASP, 22 runs (80 atoms): 1,971 to 10,994 s each on 32 vCPUs (AMD EPYC, Intel Xeon).", "single points in VASP (r²SCAN, r²SCAN+rVV10, PBEsol, RPBE), 2 runs (78 to 80 atoms): 1,250 to 2,283 s each on 32 vCPUs (Intel Xeon).", "single points of a free atom or molecule in VASP, in several spin states (r²SCAN, r²SCAN+rVV10, PBEsol, RPBE) (2 atoms): 516 s on 16 vCPUs (AMD EPYC).", "r²SCAN single point in VASP, with Bader's charges by critic2 (80 atoms): 944 s on 32 vCPUs (AMD EPYC)."]}